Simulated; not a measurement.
{"formula": "MnSO3·3H2O", "space_group": "P2_1/c", "property": "relaxed structure and formation energy", "method": {"name": "r²SCAN+U+rVV10 (U = 1.7 eV on Mn)", "program": "dft", "known_error": "On oxides and halides with a U in our tests, it missed measured formation enthalpies by 0.03 eV per atom and volumes by 2% on average. Its competing phases and elements may have used any of our builds. Put on one zero, their energies agreed within 0.13 meV per atom in nine of ten, but about one magnetic run in fifty ended in another state."}, "notes": ["A learned potential took the relaxation's first steps, and DFT finished it. No distortion of lower symmetry was looked for, except any that an order of spins or orbitals brings, so the crystal may be unstable against one.", "The hull is built from a list of measured and predicted phases of these elements, in the same method. Most of those were relaxed by a learned potential and then loosely by DFT, which in a few left the potential's cell as it was.", "The energies of the metals with a U, and of O₂, F₂ and Cl₂, each have a shift that is fitted to measured formation enthalpies.", "The formation energy leaves out zero-point energy, which matters with so much hydrogen.", "A label such as H1 counts that element's sites, in the structure's order.", "The formation energy is relative to Mn's fitted energy, H₂ molecules, orthorhombic S₈ and O₂'s fitted energy.", "In our tests on oxides of divalent Mn or Ni, the gap in r²SCAN with a U was mostly too narrow, by up to 1.8 eV.", "r²SCAN+U+rVV10 can choose the wrong magnetic order, or give one to a crystal that really has none."], "values": {"formation_energy_eV_per_atom": -1.307, "energy_above_hull_meV_per_atom": 28, "band_gap_eV": 5.08, "gap_is_direct": true, "least_direct_gap_eV": 5.08, "density_g_per_cm3": 2.51, "volume_Å3_per_atom": 8.95, "magnetic_order": "antiferromagnetic", "kind_of_order_is_decided_in_this_method": true, "net_moment_μB_per_formula_unit": 0.0, "dimensions_of_bonding": 2, "is_polar": false, "nearest_neighbours_Å": {"H–O": 0.98, "S–O": 1.53, "Mn–O": 2.14}, "neighbours": {"Mn": "6 O at 2.14 to 2.29 Å [MnO₆ octahedron, angles 81 to 97°]", "H1, H5 and H6": "1 O at 0.98 to 0.99 Å, facing 1 O at 1.71 to 1.75 Å (O–H···O 165 to 171°)", "H2, H3 and H4": "1 O at 0.98 to 0.99 Å, facing 1 O at 1.76 to 1.88 Å (O–H···O 163 to 171°)", "S": "3 O (1 at 1.53, 1 at 1.54 and 1 at 1.56 Å)", "O1, O2 and O3": "1 S at 1.53 to 1.56 Å and 1 Mn at 2.15 to 2.18 Å (S–O–Mn 117 to 128°)", "O4, O5 and O6": "2 H at 0.98 to 0.99 Å (106 to 109° apart) and 1 Mn at 2.14 to 2.29 Å"}, "lowest_mixture_of_other_formulas": [{"formula": "H2O", "space_group": "R-3", "share_of_atoms": 0.482, "formation_energy_eV_per_atom": -1.085, "structure_is_from": "the Materials Project"}, {"formula": "MnSO4·H2O", "space_group": "C2/c", "share_of_atoms": 0.482, "formation_energy_eV_per_atom": -1.601}, {"formula": "MnS", "space_group": "Fm-3m", "share_of_atoms": 0.036, "formation_energy_eV_per_atom": -1.107, "structure_is_from": "the Materials Project"}], "energy_above_that_mixture_meV_per_atom": 28}, "measured": ["Measured on MnSO3(H2O)3 (gravegliaite, Pnma): density 2.39 g/cm³ (single crystal, calculated from X-ray cell).", "Measured on MnSO3(H2O)3 (Pnma): density 2.4 g/cm³ (single crystal).", "Measured on MnH6SO6 (P212121): volume 9.38 Å³/atom (295 K, diffraction)."], "structure": {"cell": {"a": 6.638, "b": 8.74, "c": 10.384, "beta": 123.69}, "sites": [["Mn", "4e", 0.2168, 0.2402, 0.1415], ["H", "4e", 0.2202, 0.5224, 0.4784], ["H", "4e", 0.3083, 0.6852, 0.7685], ["H", "4e", 0.3199, 0.6751, 0.1006], ["H", "4e", 0.4739, 0.5419, 0.8532], ["H", "4e", 0.4836, 0.0049, 0.131], ["H", "4e", 0.471, 0.6757, 0.0242], ["S", "4e", 0.0003, 0.5701, 0.1736], ["O", "4e", 0.0437, 0.6399, 0.3228], ["O", "4e", 0.0575, 0.7044, 0.1], ["O", "4e", 0.2134, 0.0398, 0.7321], ["O", "4e", 0.3125, 0.0343, 0.0763], ["O", "4e", 0.4669, 0.6542, 0.8585], ["O", "4e", 0.4832, 0.6601, 0.1226]], "relaxed_in": "r²SCAN+U+rVV10 (U = 1.7 eV on Mn)", "before_relaxation": {"source": "a calculated one from the Materials Project", "space_group": "P2_1/c", "cell": {"a": 6.727, "b": 8.993, "c": 10.521, "beta": 123.57}, "sites": [["Mn", "4e", 0.2096, 0.2438, 0.1404], ["H", "4e", 0.2233, 0.5133, 0.4785], ["H", "4e", 0.314, 0.6954, 0.7746], ["H", "4e", 0.3312, 0.6759, 0.102], ["H", "4e", 0.4629, 0.546, 0.8487], ["H", "4e", 0.4842, 0.0142, 0.1307], ["H", "4e", 0.4879, 0.6781, 0.0295], ["S", "4e", 0.0065, 0.5698, 0.1761], ["O", "4e", 0.0491, 0.6385, 0.3242], ["O", "4e", 0.0671, 0.6999, 0.1027], ["O", "4e", 0.2166, 0.0398, 0.7351], ["O", "4e", 0.3143, 0.0457, 0.0737], ["O", "4e", 0.4694, 0.6559, 0.8603], ["O", "4e", 0.4955, 0.6614, 0.126]]}}, "notes_on_the_results": {"notes": ["Through its 6 O, Mn shares corners with 3 S. Through its 3 O, S shares corners with 3 Mn.", "The strongest bonds, judged by their lengths, form layers, and the shortest contact between those is H–O at 1.75 Å. Between atoms other than H it is O–O at 2.71 Å.", "Another structure of this formula, a measured one (COD 2015533) in space group P2_12_12_1, lies 3 meV per atom above the crystal, which counts as a tie, and its volume is about 2% larger.", "The relaxed crystal is itself among the listed phases, one from the Materials Project, and the Materials Project or the COD lists a sample in its space group.", "Occupations of the d shells' natural orbitals, out of 1 for each spin, with U = 1.7 eV on Mn: Mn, majority 1.00 × 3, 0.99 × 2 and minority 0.08, 0.07, 0.03, 0.02, 0.01.", "The band gap is direct, at a point near k = (0.02, 0, −0.13). The valence bands are as high at the zone-boundary point k = (0.5, 0.5, 0), to within 0.01 eV. Here k is in the reciprocal axes of the conventional cell."]}, "run_times": {"relaxation_and_ground_state": ["The learned potential PET-OMat, first guess at the structure, which DFT may not use (56 atoms): 10 s on 4 vCPUs (Intel Xeon).", "r²SCAN+U+rVV10 single point, 16 runs (spin-polarised): from 9 s to 23 s (both of those: 56 atoms, 24 k-points, light settings) on 16 vCPUs (AMD EPYC), summing to 4.7 min.", "r²SCAN+U+rVV10 relaxation, 4 runs (56 atoms, spin-polarised): from 39 s to 1.8 min (both of those: 90 k-points, 2 steps) on 16 vCPUs (AMD EPYC), summing to 4.4 min.", "r²SCAN+U+rVV10 single point with band energies, 4 runs (56 atoms, 90 k-points, spin-polarised): from 67 s (bands at 20 k-points) to 1.9 min (bands at 57 k-points) on 16 vCPUs (AMD EPYC), summing to 5.9 min.", "Together these used 4.0 vCPU-hours."]}}